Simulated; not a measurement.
{"formula": "TlPrP2S7", "space_group": "P2_1/c", "property": "Bader charges", "method": {"name": "r²SCAN+rVV10, with Bader's analysis of the density", "program": "our DFT code", "known_error": "In our tests on ten compounds of lanthanides with 4f in the core, our DFT code's charge on the lanthanide was 0.03 to 0.08 e higher than VASP's, and no other element's differed by more."}, "notes": ["Sites are numbered by element in the order of the structure's list, and are given only where an element's atoms differ by 0.05 e or more.", "A Bader charge is not an oxidation state: in a salt it's usually smaller, and in an alloy it also counts how the atoms share the space.", "Our own script averages the atoms' charges, and gives any maximum of the density on a bond between two like atoms of a non-metal or metalloid to those atoms.", "The values leave out spin–orbit coupling.", "The remaining notes are on the crystal's structure and ground state.", "Pr is calculated as trivalent, with its 4f electrons held in the core, so their moment and levels are left out. Its PAW file is pslibrary's, regenerated with an added f projector that was set by agreement with VASP.", "The gap in r²SCAN+rVV10 is usually too narrow, but the 4f levels that are left out, above all Pr's and Tb's, can really lie inside a wide gap, and make the real one narrower still.", "The ground state's values with spin–orbit coupling are our DFT code's without it, plus the changes that VASP finds in r²SCAN, since our DFT code can't add it with our PAW files that hold 4f electrons in the core."], "structure": {"cell": {"a": 9.668, "b": 12.28, "c": 9.052, "beta": 90.42}, "sites": [["Tl", "4e", 0.1044, 0.19, 0.1263], ["Pr", "4e", 0.355, 0.6432, 0.6085], ["P", "4e", 0.2209, 0.5982, 0.9776], ["P", "4e", 0.3108, 0.0387, 0.8006], ["S", "4e", 0.1219, 0.7038, 0.111], ["S", "4e", 0.1246, 0.5539, 0.7903], ["S", "4e", 0.1584, 0.5219, 0.4278], ["S", "4e", 0.2462, 0.0576, 0.5775], ["S", "4e", 0.3492, 0.1959, 0.8545], ["S", "4e", 0.4093, 0.6628, 0.9309], ["S", "4e", 0.479, 0.5601, 0.3178]], "relaxed_in": "r²SCAN+rVV10", "starting_structure": "a calculated one from the Materials Project"}, "values": {"mean_charges_e": {"Tl": 0.7, "Pr": 1.99, "P": 1.62, "S": -0.85}, "charges_of_unlike_sites_e": {"P1": 1.66, "P2": 1.59, "S1": -0.89, "S2": -0.89, "S3": -0.9, "S4": -0.6, "S5": -0.86, "S6": -0.91, "S7": -0.89}, "mean_basin_volumes_Å3": {"Tl": 31.0, "Pr": 19.5, "P": 10.0, "S": 28.3}}, "ground_state": {"method": "r²SCAN+rVV10", "program": "our DFT code", "energy_above_hull_meV_per_atom": 0, "magnetic_order_without_4f_moments": "none"}, "run_times": {"this_property": ["Our DFT code, r²SCAN+rVV10 single point with Bader charges (44 atoms, 36 k-points): 51 s on 16 vCPUs (AMD EPYC)."]}}